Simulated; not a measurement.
{"formula": "ScHfCu4", "space_group": "P4/mmm", "property": "relaxed structure and formation energy", "method": {"name": "r²SCAN", "program": "dft", "known_error": "On alloys and other crystals with few anions or none in our tests, it missed measured formation enthalpies by 0.05 eV per atom and volumes by 1.5% on average. Its competing phases and elements may have used any of our builds. Put on one zero, their energies agreed within 0.13 meV per atom in nine of ten, but about one magnetic run in fifty ended in another state."}, "notes": ["A learned potential took the relaxation's first steps, and DFT finished it. No distortion of lower symmetry was looked for, except any that an order of spins or orbitals brings, so the crystal may be unstable against one.", "The values with spin–orbit coupling rest on a further run, with no atom moved and the spins started along c. All the others leave it out.", "The hull is built from a list of measured and predicted phases of these elements, in the same method. Most of those were relaxed by a learned potential and then loosely by DFT, which in a few left the potential's cell as it was.", "In our tests the cohesive energies of 22 transition metals missed by 0.4 eV per atom on average, and a compound carries its elements' errors in proportion.", "The states at the Fermi level are averaged over about 0.1 eV.", "A label such as Cu1 counts that element's sites, in the structure's order.", "The formation energy is relative to hcp Sc (ferromagnetic in r²SCAN, unlike the real metal; the moments lower that metal by about 40 meV per Sc atom), hcp Hf and fcc Cu.", "Our list of phases has no other structure of this formula, so none was compared."], "caution": "Some of these results are doubtful; see the notes after them.", "structure": {"cell": {"a": 3.271, "c": 8.319}, "sites": [["Sc", "1a", 0, 0, 0], ["Hf", "1d", 0.5, 0.5, 0.5], ["Cu", "2g", 0, 0, 0.3244], ["Cu", "2h", 0.5, 0.5, 0.1752]], "relaxed_in": "r²SCAN", "before_relaxation": {"source": "a calculated one from the Open Quantum Materials Database", "space_group": "P4/mmm", "cell": {"a": 3.291, "c": 8.335}, "sites": [["Sc", "1a", 0, 0, 0], ["Hf", "1d", 0.5, 0.5, 0.5], ["Cu", "2g", 0, 0, 0.3255], ["Cu", "2h", 0.5, 0.5, 0.1744]]}}, "values": {"formation_energy_eV_per_atom": -0.198, "energy_above_hull_meV_per_atom": 17, "cohesive_energy_eV_per_atom": 4.53, "band_gap_eV": 0.0, "states_at_fermi_level_per_eV_per_atom": 0.3, "unenhanced_sommerfeld_coefficient_mJ_per_K2_per_mol_of_atoms": 0.72, "density_g_per_cm3": 8.91, "volume_Å3_per_atom": 14.84, "magnetic_order": "ferromagnetic", "kind_of_order_is_decided_in_this_method": false, "net_moment_μB_per_formula_unit": 0.26, "formation_energy_with_spin_orbit_eV_per_atom": -0.2, "band_gap_with_spin_orbit_eV": 0.0, "states_at_fermi_level_with_spin_orbit_per_eV_per_atom": 0.31, "dimensions_of_bonding": 3, "is_polar": false, "nearest_neighbours_Å": {"Cu–Cu": 2.63, "Hf–Cu": 2.7, "Sc–Cu": 2.7}, "neighbours": {"Sc": "10 Cu (2 at 2.70 and 8 at 2.73 Å) and 4 Sc at 3.27 Å", "Hf": "10 Cu (2 at 2.70 and 8 at 2.74 Å) and 4 Hf at 3.27 Å", "Cu1": "5 Cu (4 at 2.63 and 1 at 2.92 Å), 1 Sc at 2.70 Å and 4 Hf at 2.74 Å", "Cu2": "5 Cu (4 at 2.63 and 1 at 2.91 Å), 1 Hf at 2.70 Å and 4 Sc at 2.73 Å"}, "lowest_mixture_of_other_formulas": [{"formula": "Hf7Cu10", "space_group": "Cmce", "share_of_atoms": 0.405, "formation_energy_eV_per_atom": -0.19, "structure_is_from": "the Materials Project"}, {"formula": "ScCu2", "space_group": "I4/mmm", "share_of_atoms": 0.309, "formation_energy_eV_per_atom": -0.245, "structure_is_from": "the Materials Project"}, {"formula": "Sc2Cu7", "space_group": "C2/m", "share_of_atoms": 0.286, "formation_energy_eV_per_atom": -0.219, "structure_is_from": "our own calculations"}], "energy_above_that_mixture_meV_per_atom": 17}, "notes_on_the_results": {"notes": ["The relaxed crystal is itself among the listed phases, one from OQMD.", "The magnetic order is undecided, since a rougher run with opposed spins, which are slight within the atomic spheres, ended near or below parallel spins and wasn't followed up. DFT often gives a metal weak moments that the real one lacks, so this one's may not be real."]}, "run_times": {"relaxation_and_ground_state": ["The learned potential PET-MAD, first guess at the structure, which DFT may not use (6 atoms): 13 s on 4 vCPUs (AMD EPYC).", "r²SCAN single point, 10 runs: from 7 s (6 atoms, 486 k-points, light settings) to 35 s (12 atoms, 288 k-points, spin-polarised, light settings) on 4 vCPUs (AMD EPYC), summing to 3.0 min.", "r²SCAN single point (12 atoms, 288 k-points, spin-polarised, light settings): 16 s on 16 vCPUs (AMD EPYC).", "r²SCAN relaxation (6 atoms, 384 k-points, spin-polarised, 5 steps): 25 s on 4 vCPUs (AMD EPYC).", "r²SCAN relaxation, 2 runs (6 atoms, 968 k-points): 11 s (5 steps) and 13 s (spin-polarised, 4 steps) on 16 vCPUs (AMD EPYC).", "r²SCAN single point with band energies (6 atoms, 968 k-points, bands at 234 k-points, spin-polarised): 13 s on 16 vCPUs (AMD EPYC).", "r²SCAN single point with density of states (6 atoms, 200 k-points, 1,600-point k-mesh for the density of states, spin-polarised): 21 s on 4 vCPUs (AMD EPYC).", "r²SCAN+SOC single point with density of states (6 atoms, 200 k-points, 1,600-point k-mesh for the density of states): 20 s on 16 vCPUs (AMD EPYC).", "Together these used 35 vCPU-minutes."]}}